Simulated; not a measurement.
{"material": "amorphous Al₆₈Hf₁₉Si₁₃ oxide", "nominal_atomic_percent": {"Al": 25.56, "Hf": 7.14, "O": 62.41, "Si": 4.89}, "how_its_cells_were_made": "The learned potential PET-MAD-S 1.6 cooled 6 melts of about 102 atoms (starting temperature 2900 to 3600 K) at 63 to 79 K/ps, with its pressure corrected to DFT's, to 45% of their starting temperature, and then to 300 K in a few ps. VASP, in r²SCAN+rVV10 without spin, then relaxed each glass's atoms and volume at 0 K. Springs kept the hot anions from pairing. So fast a quench leaves more disorder than a real glass has, and the composition may really crystallise or unmix.", "cell": "Number 5 of 6. One cell's values scatter about the glass's.", "atoms_in_the_cell": {"Al": 26, "Hf": 7, "O": 63, "Si": 5}, "structure": {"method": "A learned potential's quench, last relaxed in r²SCAN+rVV10 by our DFT code.", "cubic_cell_side_angstrom": 10.532, "positions_angstrom": {"Al": [[2.48, 4.53, 7.42], [7.59, 8.63, 4.84], [0.25, 7.77, 5.69], [8.47, 0.04, 0.64], [2.03, 5.55, 1.15], [0.89, 0.13, 4.41], [5.63, 1.89, 0.49], [8.47, 1.3, 4.7], [5.68, 10.46, 5.09], [10.43, 2.62, 2.9], [8.33, 7.6, 1.97], [3.85, 0.23, 2.5], [1.69, 7.79, 3.07], [3.08, 8.41, 0.74], [0.24, 9.44, 1.54], [3.25, 6.94, 5.49], [9.44, 5.3, 4.21], [3.29, 0.16, 9.87], [6.39, 4.69, 5.61], [1.59, 4.86, 4.39], [5.53, 7.77, 7.04], [8.17, 6.32, 6.69], [5.91, 9.24, 10.09], [7.5, 2.72, 2.19], [9.5, 4.92, 1.25], [7.26, 10.34, 8.1]], "Hf": [[5.17, 7.57, 2.77], [4.63, 4.94, 10.23], [2.43, 7.23, 8.6], [5.07, 1.97, 7.71], [10.26, 4.48, 8.97], [1.83, 1.64, 7.72], [4.53, 3.87, 2.64]], "O": [[4.56, 6.82, 4.44], [3.18, 4.21, 1.06], [6.16, 3.52, 1.35], [3.58, 5.37, 8.54], [7.55, 10.36, 4.6], [2.55, 5.34, 5.83], [2.52, 0.69, 3.62], [4.56, 1.79, 1.99], [8.83, 7.66, 5.66], [6.37, 6.22, 6.66], [10.31, 0.36, 0.53], [4.46, 1.38, 5.24], [0.49, 5.13, 0.44], [3.27, 8.14, 2.5], [2.02, 1.47, 9.89], [7.21, 7.83, 3.28], [8.6, 6.55, 8.38], [6.04, 8.7, 5.66], [8.71, 9.62, 7.5], [8.75, 4.01, 7.77], [7.77, 7.29, 0.39], [0.1, 3.97, 3.98], [5.03, 5.77, 1.8], [9.01, 9.2, 1.69], [6.02, 8.74, 8.4], [1.82, 5.91, 2.91], [6.08, 0.41, 6.84], [2.95, 10.23, 1.08], [1.9, 7.89, 4.89], [5.02, 8.4, 0.75], [8.12, 5.1, 5.31], [1.07, 2.29, 1.7], [3.74, 7.58, 7.06], [5.43, 4.29, 4.28], [5.11, 0.37, 10.13], [9.18, 6.09, 2.56], [7.35, 1.3, 1.14], [0.03, 9.68, 5.65], [8.79, 1.85, 6.3], [2.79, 3.33, 4.05], [6.47, 3.31, 6.75], [0.59, 8.2, 7.47], [8.56, 4.93, 10.33], [1.1, 5.81, 8.26], [1.06, 3.47, 7.73], [9.12, 3.38, 1.96], [0.19, 6.1, 5.08], [7.55, 9.91, 9.89], [1.15, 8.0, 1.18], [2.83, 8.97, 9.52], [5.04, 9.86, 3.47], [2.98, 6.64, 0.06], [3.44, 3.03, 7.13], [3.54, 0.65, 8.11], [5.02, 2.96, 9.61], [0.72, 9.34, 3.21], [10.27, 2.71, 9.91], [10.07, 1.19, 3.83], [6.2, 5.84, 9.46], [1.7, 1.37, 5.68], [0.46, 0.28, 8.07], [7.55, 2.46, 3.85], [7.33, 1.68, 8.51]], "Si": [[0.69, 1.77, 0.24], [7.73, 6.22, 9.72], [7.93, 2.69, 7.35], [3.0, 1.83, 4.74], [10.28, 9.64, 7.29]]}}, "density": {"method": "The volume that VASP's r²SCAN+rVV10 gave after the learned potential's quench.", "known_error": "It was 4% from the measured density (root mean square) in 45 oxide glasses and dense films.", "g_per_cm3": 4.41}, "thermal_conductivity": {"method": "Calculated by the harmonic theory of Allen and Feldman, in r²SCAN+rVV10 without spin, by our plane-wave PAW DFT code. That relaxed the cell's atoms again at its volume, to 0.003 eV/Å, and found its force constants by perturbation theory, at 500 eV and Γ. They were interpolated to 4×4×4 wavevectors, with the long-ranged forces of the Born charges. A mode's diffusivity sums its couplings to the others by the heat flux, and we gave that sum's delta function a Gaussian's standard deviation of 1.4 meV, which is four spacings of the lower half of the modes. The modes have Bose–Einstein statistics, and the structure is frozen at every temperature. Anharmonicity, the long free paths of sound waves, any electrons' heat and a film's interfaces are left out.", "known_error": "It usually reads low, and it failed its check on films. For about 55 bulk oxide glasses at room temperature, it gave a median 0.8 of the measured value, and 0.65 to 1.1 for eight in ten. About a quarter of those were measured as diffusivities, which we multiplied by our own heat capacities. For 19 oxide and nitride films the median was 0.8 too, but that range was 0.5 to 1.6, and it predicted the changes between one laboratory's films no better than assuming none. In–Zn and In–Ga–Zn oxides read 0.45 to 0.75, and no oxide of Hf or Zr could be checked. Other temperatures are nearly unchecked, and the cold values can be much lower still, as Si₃N₄'s was at 100 K.", "at_300_k_w_per_m_k": 1.01, "along_x_y_and_z_at_300_k_w_per_m_k": [1.0, 0.998, 1.03], "by_temperature_w_per_m_k": {"100 K": 0.399, "150 K": 0.62, "200 K": 0.79, "250 K": 0.916, "300 K": 1.01, "400 K": 1.13, "500 K": 1.2, "600 K": 1.25}}, "dielectric_response": {"method": "Perturbation theory in r²SCAN+rVV10 by our DFT code, on a shifted 2×2×2 mesh, with the ions' part from the harmonic modes at Γ. One soft mode can dominate that part in a cell.", "known_error": "These weren't themselves checked against measurements. In 356 oxide cells both constants were a median 2% above those of a method in VASP, whose static constant erred by about 25% against measured oxides. That one was 1.6 to 1.8 times too high for five of nine films with much La or Zr, and only 0.4 to 0.6 of the four highest measured constants, those of Nb₂O₅, SrTa₂O₆, LaLuO₃ and a bismuth borate.", "electronic_dielectric_constant": 3.03, "static_dielectric_constant": 9.32, "mean_born_charges_e": {"Al": 2.81, "Hf": 4.58, "O": -1.93, "Si": 3.31}}, "run_times": ["r²SCAN+rVV10 relaxation, perturbation theory with a field and Allen–Feldman sums in our DFT code (101 atoms): 455 s on 16 vCPUs (AMD EPYC)."]}